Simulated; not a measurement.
{"formula": "Cu3As", "space_group": "Pmmn", "property": "plasma frequency and Fermi velocity", "method": {"name": "r²SCAN", "program": "The DFT code and BoltzTraP2 26.3.1", "known_error": "In our tests on 28 metals, its plasma frequencies missed the measured ones by 13% in the median and were mostly too high, most of all in the magnets Fe and FeSn, at 1.7 and 2.6 times the measured."}, "notes": ["BoltzTraP2 interpolated the bands from 2178 irreducible k-points. The sums over the Fermi surface are at 300 K, without spin–orbit coupling. The plasma frequency is Drude's, unscreened. All electrons are taken to have one mean free path λ, which isn't calculated. Correlations that make electrons heavier are left out."], "caution": "The crystal's structure or ground state is in some doubt; see the notes after the results.", "values": {"plasma_frequency_eV": 3.63, "rms_fermi_velocity_1e5_m_per_s": 5.89, "resistivity_times_mean_free_path_1e-16_ohm_m2": 23.1, "lowest_plasma_frequency_eV": 3.19, "highest_plasma_frequency_eV": 4.0, "resistivity_times_mean_free_path_along_best_axis_1e-16_ohm_m2": 18.9, "resistivity_times_mean_free_path_along_worst_axis_1e-16_ohm_m2": 30.5}, "structure": {"origin_choice": 2, "cell": {"a": 4.236, "b": 5.218, "c": 4.642}, "sites": [["Cu", "2a", 0.25, 0.25, 0.1648], ["Cu", "4e", 0.25, 0.0021, 0.6517], ["As", "2b", 0.25, 0.75, 0.1736]], "relaxed_in": "r²SCAN", "starting_structure": "a calculated one from the Alexandria database"}, "ground_state": {"method": "r²SCAN", "program": "dft", "energy_above_hull_meV_per_atom": 61, "magnetic_order": "none"}, "notes_on_the_results": {"notes": ["The plasma frequency is 4.00 eV along a, 3.64 along b and 3.19 along c, with a root mean square of 3.63. On their own k-mesh, these sums have 0.19 states per eV and atom at the Fermi level.", "The resistivity times λ is 18.9 × 10⁻¹⁶ Ω m² along a, 22.7 along b and 30.5 along c, with a harmonic mean of 23.1.", "The remaining notes are on the crystal's structure and ground state.", "Another structure of this formula, a measured one (COD 9008266) in space group I-43d, lies 54 meV per atom below the crystal."]}, "run_times": {"this_property": ["r²SCAN single point with band energies (8 atoms, 420 k-points, bands at 128 k-points): 38 s on 4 vCPUs (Intel Xeon).", "r²SCAN single point with band energies, 7 runs (8 atoms, 420 k-points): from 12 s (bands at 330 k-points) to 25 s (bands at 1,089 k-points) on 16 vCPUs (Intel Xeon), summing to 2.2 min.", "BoltzTraP2, band interpolation and Boltzmann transport, 4 runs (8 atoms): from 5 s (4 bands, 128 irreducible k-points) to 26 s (5 bands, 2,178 irreducible k-points) on 4 vCPUs (AMD EPYC), summing to 44 s.", "Together these used 40 vCPU-minutes."]}}